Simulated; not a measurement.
{"molecule": "HfCp2H", "what": "The cross section and rate for the ionisation of bis(cyclopentadienyl)hydridohafnium by electrons, with its polarisability, in the gas", "formula": "C10H11Hf", "ligands": {"Cp": "cyclopentadienyl"}, "about": "Each species is calculated as one molecule in vacuum, in its lowest form found. Molecules are chosen to fill series, and some have never been made.", "series": ["The ions of MCp2H, in the gas", "The ions of HfHX2, in the gas", "The ions of HfCp2X, in the gas", "The ions of HfCpₙH, in the gas", "The ions of HfCp₃₋ₙHₙ, in the gas", "The ions of HfCp2Hₙ, in the gas"], "method": {"structure": "The lowest form found of the neutral, a doublet, from starts that the learned potential OrbMol-v2 proposed. It was relaxed in ωB97X-D3(BJ), in PySCF.", "cross_section": "The binary-encounter-Bethe (BEB) model of Kim and Rudd (Phys. Rev. A 50, 3954), a formula with no fitted constant, on the binding and kinetic energies of Hartree–Fock orbitals from PySCF 2.15.1. Those are in def2-TZVP. The level with the largest share (99%) of the orbital that ωB97X-D3(BJ)'s ion lacks is moved to ωB97M-V's vertical ionisation energy, as is any that lies above that, and the others keep Hartree–Fock's energies, which are often too deep. The rates depend strongly on those levels, so they're rougher than the peak. It's the total over all the ions that a collision gives, but leaves out excitation followed by autoionisation. Orbitals of like energies are listed together. Atoms beyond Ne have that basis uncontracted, and SBKJC core potentials, after Huo and Kim (Chem. Phys. Lett. 319, 576). Ionisation from those cores is left out.", "on_G₀W₀'s_levels": "The same sum, on ωB97X-D3(BJ)'s orbitals in that basis, with their binding energies from PySCF's G₀W₀ (density-fitted, by analytic continuation), and with no level moved. Each estimates a band of the photoelectron spectrum, without spin–orbit coupling, though beyond about 20 eV a real band often breaks up into satellites. Levels that DFT puts deeper than 40 eV only keep DFT's energies, and are marked so. A level's make-up is Löwdin's, in the free atoms' orbitals. Each spin has levels of its own, which only roughly stand for the ion's multiplets.", "dipole_and_polarisability": "ωB97M-V without its VV10 term, in PySCF, with all electrons in x2c-TZVPPall and diffuse functions. The polarisability is the electronic part alone, from the dipole in small static fields."}, "checks_against_measurements": ["On 1 measured peak cross section of a transition metal's compound, BEB on Hartree–Fock's levels is off by 0.30 Å² (2.0%), but that is too few to judge. BEB on G₀W₀'s levels is off by 9.7%.", "The rates, and the cross sections away from the peak, aren't checked.", "On 23 measured first photoelectron bands of transition metals' compounds (mostly closed shells), G₀W₀ is off by a mean of 0.25 eV (2.6%) and at most 0.7 eV, which passes the limit of 5% that was set beforehand. Their deeper levels aren't checked.", "On 16 measured polarisabilities (of hydrides, halides, three metallocenes and OsO4), ωB97M-V is off by a mean of 0.31 Å³ (3.6%), which passes the limit of 6% that was set beforehand, as do its trends. It had no case like this one, so this counts as unchecked."], "vertical_ionisation_energy_eV": {"ωB97M-V": 5.7, "PBE0-D3(BJ)": 5.75, "r²SCAN-D4": 5.87, "B2GP-PLYP-D3(BJ)": 5.69}, "Hartree–Fock_orbitals_[binding_eV,kinetic_eV,electrons]": [[6.4, 28.0, 1, "moved to the ionisation energy"], [9.2, 29.2, 4], [9.5, 29.0, 3], [9.6, 28.4, 1], [9.9, 17.1, 2], [14.0, 28.0, 2], [14.5, 36.6, 8], [15.2, 33.8, 8], [15.5, 23.9, 2], [19.4, 26.0, 4], [20.3, 35.6, 8], [26.4, 41.2, 8], [32.0, 38.8, 4], [42.8, 43.5, 2], [43.9, 42.4, 4], [80.0, 33.0, 2], [305.9, 435.9, 20]], "BEB_cross_section_Å²": {"8 eV": 0.63, "10 eV": 1.53, "12 eV": 3.61, "15 eV": 6.42, "20 eV": 11.9, "30 eV": 19.7, "50 eV": 25.8, "70 eV": 26.9, "100 eV": 25.9, "200 eV": 20.2, "500 eV": 11.8, "1000 eV": 7.12}, "its_peak": {"eV": 70, "Å²": 26.9}, "BEB_rate_coefficient_for_Maxwellian_electrons_m³_per_s": {"kT = 2 eV": {"value": 2.3e-15, "with_the_methods'_highest_and_lowest_ionisation_energies": [2.1e-15, 2.3e-15]}, "kT = 3 eV": {"value": 1.1e-14, "with_the_methods'_highest_and_lowest_ionisation_energies": [1.1e-14, 1.1e-14]}, "kT = 5 eV": {"value": 5.1e-14, "with_the_methods'_highest_and_lowest_ionisation_energies": [5e-14, 5.1e-14]}, "kT = 10 eV": {"value": 2.1e-13, "with_the_methods'_highest_and_lowest_ionisation_energies": [2.1e-13, 2.1e-13]}}, "on_G₀W₀'s_levels": {"G₀W₀_levels_[binding_eV,kinetic_eV,electrons,make-up]": [[5.6, 28.5, 1, "72% Hf 5d"], [9.0, 31.0, 4, "89% C 2p"], [9.2, 17.9, 2, "60% H 1s"], [9.3, 30.6, 4, "80% C 2p"], [12.8, 30.4, 2, "88% C 2p"], [13.2, 37.1, 8, "78% C 2p"], [13.8, 34.5, 8, "71% C 2p, 26% H 1s"], [13.9, 24.5, 2, "85% C 2p"], [17.6, 26.4, 4, "56% C 2p, 30% H 1s"], [18.1, 36.4, 8, "49% C 2p, 25% C 2s"], [22.6, 42.0, 8, "54% C 2s, 29% C 2p"], [26.9, 39.3, 4, "62% C 2s, 23% C 2p"], [38.7, 42.9, 3, "97% Hf 5p"], [39.2, 43.0, 1, "97% Hf 5p"], [40.1, 42.5, 2, "96% Hf 5p", "DFT's"], [72.0, 33.5, 2, "96% Hf 5s", "DFT's"], [279.9, 435.4, 20, "99% C 1s", "DFT's"]], "BEB_cross_section_Å²": {"8 eV": 0.688, "10 eV": 1.9, "12 eV": 4.07, "15 eV": 7.73, "20 eV": 14.1, "30 eV": 23.0, "50 eV": 29.5, "70 eV": 30.4, "100 eV": 29.1, "200 eV": 22.6, "500 eV": 13.0, "1000 eV": 7.86}, "its_peak": {"eV": 68, "Å²": 30.4}, "BEB_rate_coefficient_for_Maxwellian_electrons_m³_per_s": {"kT = 2 eV": 2.6e-15, "kT = 3 eV": 1.3e-14, "kT = 5 eV": 6e-14, "kT = 10 eV": 2.5e-13}, "agreement": "Its first level, at 5.58 eV, is 2% below ωB97M-V's vertical ionisation energy without its spin–orbit shift. Its peak is 13% above that on Hartree–Fock's levels, and its rate at kT = 3 eV is 17% above theirs."}, "in_ωB97M-V": {"dipole_moment_D": 1.93, "mean_polarisability_Å³": 21.5}, "atoms_in_ωB97X-D3(BJ)_Å": "Hf 0.000 0.000 0.000; C -1.922 1.265 -0.878; C -1.713 1.771 0.434; C -1.971 0.735 1.359; C -2.343 -0.430 0.637; C -2.325 -0.097 -0.748; H -1.848 1.831 -1.805; H -1.368 2.774 0.686; H -1.860 0.809 2.441; H -2.640 -1.386 1.067; H -2.598 -0.761 -1.568; C 1.149 -0.632 -2.089; C 2.177 -0.549 -1.111; C 1.955 -1.554 -0.143; C 0.786 -2.277 -0.506; C 0.296 -1.712 -1.720; H 1.063 -0.017 -2.984; H 2.977 0.191 -1.085; H 2.555 -1.715 0.752; H 0.378 -3.144 0.013; H -0.568 -2.063 -2.283; H 1.047 0.930 1.277", "run_times": ["ωB97X-D3(BJ) relaxations of a neutral species, with its vibrations, and its single points in four functionals and with spin–orbit coupling, and its ions at that structure, its Hartree–Fock orbitals and its dipole in small fields, in PySCF (22 atoms): 2,309 s on 16 vCPUs (Intel Xeon).", "ωB97X-D3(BJ) single points of a neutral and its cation, with the neutral's Hartree–Fock orbitals and G0W0 levels, in PySCF (22 atoms): 452 s on 16 vCPUs (Intel Xeon)."]}